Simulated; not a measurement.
{"property": "capture of carriers at a defect's level", "host": "α-quartz SiO₂", "formula": "SiO2", "space_group": "P3_221", "defect": "S on a site of O next to an interstitial O", "symbol": "S_O–O_i", "level": "(+1/0)", "method": "Every value is calculated by DFT, and not measured, in our plane-wave PAW DFT code. Each is under its method's name: the screened hybrid HSE06; DD-r²SCAN, which is r²SCAN with a share of 1/ε∞ = 0.417 of unscreened exact exchange; the middle-range hybrid HISS; or plain r²SCAN, whose gap is too narrow. The cell has 144 sites, on r²SCAN's lattice, with one mean-value k-point and smooth cutoffs centred on 510 eV (HSE06 and HISS) and 540 eV (DD-r²SCAN and r²SCAN). Each charge's start came from a search of many sites, shapes and spins in r²SCAN and HSE06, on an earlier build. HSE06 relaxed those starts. To find two states that a downhill path joins, one charge's structure is then given the other charge and relaxed. Each method relaxed both states at those spins, and followed each along the line through the minima, with closed shells kept unpolarised. Lower electronic states were searched for at both minima's structures, and not at the other points. The points take a looser SCF tolerance than the default, which moved a test's energy by under 0.2 meV. Where the carrier leaves its orbital on the defect, the difference of the two curves is extended as a straight line. Levels have Kumagai and Oba's correction (Phys. Rev. B 89, 195205), and count from that method's own band edges. The ions beyond the cell are added, as a second vibration that a point charge displaces, to the relaxation energies, Huang–Rhys factors, light, barriers and cross-sections. Cross-sections follow Alkauskas, Yan and Van de Walle (Phys. Rev. B 90, 075202), on each method's anharmonic curves. All take HSE06's electron–phonon coupling with the bands within 26 meV of the edge, uncorrected for the cell's charge, and a point charge's Sommerfeld factor at HSE06's harmonic mean mass. That analysis is by our own code. There is no spin–orbit coupling, dispersion term, vibrational entropy or narrowing of the gap by vibrations.", "lab_check": {"result": "This kind missed most of the marks that were set before it was compared with measurements. Only its levels passed. The figures are HSE06's, mostly for Si, Ge and GaN, and no gate oxide or silicon nitride was checked.", "levels": "Passed in HSE06 and DD-r²SCAN, and missed in the other two. 55 of 57 were found, and missed by 0.13 eV on average (10% of the gap), and by up to 0.67. DD-r²SCAN's missed by 0.13, HISS's by 0.18 and r²SCAN's by 0.28. Differences within a host missed by 0.14 eV, which is 90% of their mean size, though those over 0.2 eV had the right sign in 93% of pairs. The only three in oxides (Ga₂O₃ and ZnO) were all about 0.4 eV too shallow (34 to 71% of their depth). HSE06's gaps of GaN and AlN are 8% too narrow, and the other hybrids' 5 to 16% too wide. Oxides' gaps may be further off.", "relaxation_energies": "Missed. 20 were too large by 0.17 eV on average (53% of the measured mean), as an offset and not a factor, and the other hybrids' were larger still. In GaN about 0.07 eV of that comes from how the measured ones are defined. Changes within a host were good to 28%, and those over 0.1 eV had the right sign in 96% of pairs. Ten phonon energies were 37% too low, largely as they leave out the ions beyond the cell.", "light": "Missed. All 16 energies were too low, by 0.45 eV on average (17%; DD-r²SCAN's missed by 12% and HISS's by 11%) and by up to 1.3 in ZnO, though changes over 0.2 eV within a host all had the right sign. Ten widths in GaN were within 11% on average, but their order was unreliable.", "cross_sections": "Missed badly. 30 of 44 got a value. The 16 that release under three times their relaxation energy were off by a median factor of 10, and by up to 10⁵. The other 14 were off by a median factor of about 6,000, and by up to 10¹⁰ or more, nearly all too low, as were all 7 at attractive centres.", "barriers": "Missed. The cross-sections' own had a value for only 11, which missed by 0.02 eV on average, or as much as their size. Of the 16 classical barriers on the curves, 8 were under 0.1 eV, and the rest were 0.12 to 2.3 eV. So a high barrier or a small cross-section here doesn't show that the real capture is slow."}, "known_error": "A random sample, of 69 levels of 25 defects, was repeated in HSE06 in a cell about twice as large, at one k-point. In gaps over 2 eV the levels moved by 0.3% of the gap on average, the relaxation energies by 1.5% of their mean and the barriers by 5% of theirs. In narrower gaps those were 1.3%, 7% and 27%, the last mostly in a few cases. Cross-sections typically moved under twofold, but at worst by over 10⁵ (in Ge). By the later, fuller set of those repeats, about one in nine distances between the minima, and one in seven Huang–Rhys factors, moved by 10% or more. Searching 26 crossings in all coordinates changed their barriers by about 20% of their mean, and lowered 5 by over 0.1 eV. In a small cell, VASP's HSE06 repeated 172 sums of the two relaxation energies to 0.3% of their mean in the wider gaps, and to 0.5% in the narrower. In one more it ended in another electronic state, and was 55% higher. A barrier that rests on an extended curve is rough. Searching 61 defects again, with three times the random moves, found a lower state at 7 of their 183 stable charges (4%).", "definitions": "Q is the mass-weighted distance along the straight line from the higher charge's minimum (x = 0) to the lower's (x = 1). A charge's relaxation energy is its energy at the other's structure above its own minimum. Its phonon energy is from the cell's curvature along Q about that minimum, and its Huang–Rhys factor counts the phonons in its relaxation. A barrier on the curves is the least classical energy at which the two states meet, with the carrier at its band's edge. Tunnelling or a crossing off the line can make a real activation energy far lower, and a repulsive centre's field adds to it. Marcus's is (released − λ)²/4λ, for the mean relaxation energy λ, where the two are within twofold. A capture is inverted if it releases more than the final charge's relaxation energy. Light's energies are vertical ones, between the level and that band's edge. They're given where they lie in the gap and both charges keep the carrier on the defect, and don't show that it glows. A width is at half height, for a Gaussian. It takes one vibration along the line for all those in the cell, and so is narrower than they would give wherever soft and stiff ones both take part. A cross-section is for direct capture by many phonons alone, into one final structure, and is the coefficient over √(3kT/m), with the density-of-states mass. It leaves out capture through excited or hydrogen-like states, other vibrations, Auger capture and light, so a real one can be far larger. The carrier is taken to be in its band, though many oxides trap holes by themselves. A host's atom between the sites, with an empty site beside it, has sometimes just swung aside by about 1 Å, with its bonds whole. A small v is a vacancy.", "notes_with_values_in_HSE06_unless_they_name_another_method": ["Some of these results are doubtful; see the notes after them."], "band_gap_eV": {"HSE06": 7.82, "DD-r²SCAN": 10.58, "HISS": 8.97, "r²SCAN": 6.61}, "level_above_valence_band_eV": {"HSE06": 2.51, "DD-r²SCAN": 4.17, "HISS": 3.14, "r²SCAN": 1.71}, "distance_between_the_minima_u½Å": {"HSE06": 3.15, "DD-r²SCAN": 2.6, "HISS": 2.84, "r²SCAN": 3.39}, "longest_move_of_an_atom_Å": {"HSE06": 0.4, "DD-r²SCAN": 0.29, "HISS": 0.34, "r²SCAN": 0.46}, "part_of_each_relaxation_energy_from_ions_beyond_the_cell_eV": 0.33, "states": [{"charge": 1, "net_spin_μB": 1, "structure_in_HSE06": "One S lies 0.74 Å from a 2-fold site of O, with 1 O at 1.56 Å and 1 Si at 2.17 Å. Of the host's other atoms, these have drawn apart: Si–O from 1.61 to 2.61 Å.", "relaxation_energy_eV": {"HSE06": 1.19, "DD-r²SCAN": 1.25, "HISS": 1.24, "r²SCAN": 1.12}, "phonon_energy_meV": {"HSE06": 27, "DD-r²SCAN": 33, "HISS": 30, "r²SCAN": 24}, "Huang_Rhys_factor": {"HSE06": 35.0, "DD-r²SCAN": 30.0, "HISS": 32.0, "r²SCAN": 36.0}}, {"charge": 0, "net_spin_μB": 0, "structure_in_HSE06": "One S lies 0.86 Å from a 2-fold site of O, with 1 O at 1.66 Å and 1 Si at 2.07 Å. Of the host's other atoms, these have drawn apart: Si–O from 1.61 to 2.61 Å.", "relaxation_energy_eV": {"HSE06": 1.21, "DD-r²SCAN": 1.26, "HISS": 1.25, "r²SCAN": 1.16}, "phonon_energy_meV": {"HSE06": 29, "DD-r²SCAN": 35, "HISS": 32, "r²SCAN": 27}, "Huang_Rhys_factor": {"HSE06": 33.0, "DD-r²SCAN": 29.0, "HISS": 32.0, "r²SCAN": 34.0}}], "electron_capture": {"reaction": "S_O–O_i(+1) + e⁻ → S_O–O_i(0)", "centre": "attractive", "energy_released_eV": {"HSE06": 5.32, "DD-r²SCAN": 6.41, "HISS": 5.83, "r²SCAN": 4.9}, "barrier_on_the_curves_eV": {"HSE06": "over 2.5", "DD-r²SCAN": "over 2.5", "HISS": "over 2.5", "r²SCAN": "over 2.5"}, "Marcus's_barrier_eV": {"HSE06": "over 2.5", "DD-r²SCAN": "over 2.5", "HISS": "over 2.5", "r²SCAN": "over 2.5"}, "emitted_light_eV": {"HSE06": 4.11, "DD-r²SCAN": 5.15, "HISS": 4.58, "r²SCAN": 3.73}, "its_width_at_0_K_eV": {"HSE06": 0.59, "DD-r²SCAN": 0.63, "HISS": 0.62, "r²SCAN": 0.57}, "absorbed_light_that_frees_the_carrier_eV": {"HSE06": 6.51, "DD-r²SCAN": 7.66, "HISS": 7.08, "r²SCAN": 6.02}, "doubts_on_the_cross_section": "In HSE06 the capture releases over three times its relaxation energy, where one vibration gives far too little, and other routes usually take over. An attractive centre often captures much faster through its hydrogen-like states.", "direct_multiphonon_cross_section_at_300_K_cm²": {"HSE06": "under 1e-24", "DD-r²SCAN": "under 1e-24", "HISS": "under 1e-24", "r²SCAN": "under 1e-24"}, "in_HSE06": {"coupling_eV_per_u½Å": 0.025, "coupling_taken_at": "S_O–O_i(0)", "Sommerfeld_factor_at_300_K": 25.0}}, "hole_capture": {"reaction": "S_O–O_i(0) + h⁺ → S_O–O_i(+1)", "centre": "neutral", "energy_released_eV": {"HSE06": 2.51, "DD-r²SCAN": 4.17, "HISS": 3.14, "r²SCAN": 1.71}, "Marcus's_barrier_eV": {"HSE06": 0.35, "DD-r²SCAN": 1.7, "HISS": 0.72, "r²SCAN": 0.07}, "emitted_light_eV": {"HSE06": 1.31, "DD-r²SCAN": 2.92, "HISS": 1.9, "r²SCAN": 0.59}, "its_width_at_0_K_eV": {"HSE06": 0.59, "DD-r²SCAN": 0.63, "HISS": 0.62}, "absorbed_light_that_frees_the_carrier_eV": {"HSE06": 3.72, "DD-r²SCAN": 5.43, "HISS": 4.39, "r²SCAN": 2.87}, "direct_multiphonon_cross_section_at_300_K_cm²": {"HSE06": 4.4e-19, "DD-r²SCAN": "under 1e-24", "HISS": 7.4e-22, "r²SCAN": 1.6e-16}, "in_HSE06": {"coupling_eV_per_u½Å": 0.0047, "coupling_taken_at": "S_O–O_i(+1)", "Sommerfeld_factor_at_300_K": 1.0, "coefficient_at_300_K_cm³_per_s": 2.5e-12, "cross_section_cm²": {"150 K": 2.3e-19, "450 K": 9.9e-19}, "its_activation_energy_near_300_K_eV": 0.04}}, "agreement_between_methods": {"the_level_lies": {"in the gap's lower half": "HSE06, DD-r²SCAN, HISS and r²SCAN"}, "the_lower_barrier_on_the_curves_is": {"the hole's": "HSE06, DD-r²SCAN, HISS and r²SCAN"}, "the_electron's_capture_is": {"inverted": "HSE06, DD-r²SCAN, HISS and r²SCAN"}, "the_hole's_capture_is": {"inverted": "HSE06, DD-r²SCAN, HISS and r²SCAN"}, "range_of_λ_among_the_hybrids_as_percent_of_its_mean": 4}, "atoms_in_HSE06": {"orbital_that_takes_the_carrier": "By Löwdin's projections at x = 0.5 and one k-point, which can make like atoms differ, it has 69% on S1 (mostly p) and 18% on O1 (mostly p), and 0% on the half of the atoms that is furthest from the defect.", "bonds_and_near_distances_that_change_most_Å_from_+1_to_0": ["Si1–S1 2.173 → 2.066", "S1–O1 1.564 → 1.660", "Si2–O1 1.691 → 1.624", "Si1–O4 1.578 → 1.604", "Si1–O2 1.574 → 1.598", "Si2–O5 1.587 → 1.610"], "columns": "atom | place at x = 0, in Å from the defect's middle | move to x = 1, in Å | moments at x = 0 and 1, in μB | Bader charges likewise", "nearest_atoms": ["S1 | 0.00 0.00 0.00 | 0.00 -0.09 0.15 | 0.64 0.00 | 0.56 -0.13", "O1 | 0.48 1.43 -0.42 | 0.24 -0.04 0.32 | 0.21 0.00 | -1.37 -1.43", "Si1 | -1.77 0.97 0.81 | 0.07 -0.04 -0.06 | 0.03 0.00 | 3.26 3.25", "Si2 | 1.65 1.59 -1.63 | -0.07 -0.04 0.16 | 0.01 0.00 | 3.34 3.34", "O2 | -2.51 -0.31 1.36 | -0.09 0.05 -0.05 | 0.00 0.00 | -1.68 -1.68", "O3 | 1.24 -2.13 1.69 | 0.11 -0.13 0.06 | 0.02 0.00 | -1.67 -1.68", "O4 | -1.28 2.05 1.84 | -0.08 0.02 -0.03 | 0.01 0.00 | -1.66 -1.67", "O5 | 2.99 1.69 -0.79 | 0.09 -0.04 -0.09 | 0.00 0.00 | -1.67 -1.67"]}, "curves_in_HSE06": {"columns": "x | Q in u½Å | the cell's energy in eV above its own minimum, of S_O–O_i(+1) | of S_O–O_i(0). Brackets mark a point that the curve leaves out, as one charge's electrons are changing their state there or before it, and a dash one that wasn't obtained.", "points": ["-1.77 | -5.56 | 2.607 | 5.872", "-1.30 | -4.08 | 1.401 | 4.144", "-0.84 | -2.66 | 0.597 | 2.764", "-0.40 | -1.27 | 0.138 | 1.666", "0.00 | 0.00 | 0.000 | 0.877", "0.25 | 0.79 | 0.054 | 0.505", "0.50 | 1.57 | 0.215 | 0.230", "0.75 | 2.36 | 0.485 | 0.059", "1.00 | 3.15 | 0.863 | 0.000", "1.39 | 4.37 | 1.659 | 0.150", "1.77 | 5.57 | 2.683 | 0.613", "2.15 | 6.77 | (3.889) | 1.411", "2.54 | 8.00 | – | 2.610"]}, "host_crystal": {"primitive_cell_Å": ["4.9192 0.0000 0.0000", "-2.4596 4.2602 0.0000", "0.0000 0.0000 5.4160"], "supercell_matrix": [[-2, 1, 0], [-2, -3, 0], [2, 1, 2]], "nearest_image_Å": 13, "means_over_directions_in_r²SCAN": {"optical_permittivity": 2.4, "static_permittivity": 4.5, "mean_longitudinal_optical_phonon_meV": 124}, "masses_of_one_band_and_valley_in_HSE06": {"electron": {"density_of_states": 0.49, "harmonic_mean": 0.49}, "hole": {"density_of_states": 4.2, "harmonic_mean": 3.0}}}, "notes_on_the_results": {"notes_with_values_in_HSE06_unless_they_name_another_method": ["This S_O–O_i(0) lies 0.13 eV above the lowest that was found at that charge, and so is metastable. The level between the two charges' lowest states is at 2.38 eV from the valence band's edge.", "A level that involves a strongly relaxed state can depend on the cell. "]}, "run_times": ["HSE06 relaxation and search for lower electronic states in our DFT code, 4 runs (145 atoms): 17 to 28 s each on one H100.", "HSE06 in our DFT code: both charges' relaxations, the points of both curves, and the searches for lower electronic states (145 atoms): 203 s on one H100.", "HSE06 relaxation of the perfect supercell, and band edges in the primitive cell, in our DFT code (144 atoms): 15 s on one H200.", "HSE06 electron–phonon couplings with the band edges in our DFT code (145 atoms): 107 s on one H100.", "DD-r²SCAN in our DFT code: both charges' relaxations, the points of both curves, and the searches for lower electronic states (145 atoms): 189 s on one H100.", "DD-r²SCAN relaxation of the perfect supercell, and band edges in the primitive cell, in our DFT code (144 atoms): 14 s on one H200.", "HISS in our DFT code: both charges' relaxations, the points of both curves, and the searches for lower electronic states (145 atoms): 216 s on one H100.", "HISS relaxation of the perfect supercell, and band edges in the primitive cell, in our DFT code (144 atoms): 24 s on one H200.", "r²SCAN in our DFT code: both charges' relaxations, the points of both curves, and the searches for lower electronic states (145 atoms): 668 s on 32 vCPUs (AMD EPYC 9755).", "r²SCAN relaxation of the perfect supercell, and band edges in the primitive cell, in our DFT code (144 atoms): 10 s on 32 vCPUs (AMD EPYC)."]}